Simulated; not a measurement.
{"formula": "AgCl", "space_group": "Fm-3m", "property": "relaxed structure and ground state", "method": {"name": "SCAN", "program": "VASP 6.6.1", "in_general": "The crystal is relaxed with density functional theory in VASP, a plane-wave PAW code, using SCAN, a meta-GGA functional, with spin. DFT starts from a learned potential's guess (PET-MAD or PET-OMat) where that lies near the starting structure, and from the starting structure too where the guess goes far. A few collinear magnetic orders are tried wherever a moment survives, and the relaxation keeps the starting symmetry unless such an order lowers it. All this is at 0 K, for perfectly ordered crystals, without zero-point energy, spin–orbit coupling, a Hubbard U or long-range dispersion forces. VASP gives the energies, forces and stresses, and our own optimiser moves the atoms and the cell, with the stress corrected for the finite cutoff."}, "values": {"volume_Å3_per_atom": 21.12, "density_g_per_cm3": 5.63, "formation_energy_eV_per_atom": -0.612, "band_gap_eV": 1.4, "least_direct_gap_eV": 3.53, "magnetic_order": "none"}, "structure": {"cell": {"a": 5.528}, "sites": [["Ag", "4a", 0, 0, 0], ["Cl", "4b", 0.5, 0.5, 0.5]], "relaxed_in": "SCAN", "starting_structure": "a measured one from the Crystallography Open Database", "before_relaxation": {"space_group": "Fm-3m", "cell": {"a": 5.546}, "sites": [["Ag", "4a", 0, 0, 0], ["Cl", "4b", 0.5, 0.5, 0.5]]}}, "measured": ["Measured at an unlisted temperature: a = 5.546 Å (Hull and Keen, Physical Review B, 1999; COD 9011666). The relaxed volume is 1.0% smaller."], "notes_on_the_results": {"notes": ["Relaxed AgCl: space group Fm-3m, 2 atoms in the primitive cell, 21.12 Å³ per atom, 5.63 g/cm³", "Neighbours: Ag has 6 Cl at 2.76 Å [AgCl₆ octahedron]. Cl has 6 Ag at 2.76 Å. The shortest Ag–Ag distance is 3.91 Å.", "Formation energy: −0.612 eV per atom, from fcc Ag (space group Fm-3m) and Cl₂ molecules.", "Magnetism: no moments survive from a start with parallel spins.", "Band gap (SCAN): 1.40 eV, indirect, from L to Γ. The least direct gap is 3.53 eV, at a point near k = (0.11, 0.11, 0). Here k is in the reciprocal axes of the conventional cell."]}, "run_times": {"this_calculation": ["VASP, SCAN single point, 2 runs (2 atoms): 37 s (8×8×8 k-mesh) and 38 s (5×5×5 k-mesh, spin-polarised, light settings) on 4 vCPUs (AMD EPYC).", "The learned potential PET-OMat, finite-difference Hessian to precondition DFT's relaxation (2 atoms): 8 s on 4 vCPUs (AMD EPYC).", "VASP, SCAN relaxation (2 atoms, 5×5×5 k-mesh, 3 steps): 74 s on 4 vCPUs (AMD EPYC).", "VASP, SCAN single point with band energies (2 atoms, 6×6×6 k-mesh, bands at 143 k-points): 2.8 min on 4 vCPUs (AMD EPYC).", "Together these used 21 vCPU-minutes."]}}